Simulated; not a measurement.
{"series": "added O, on bare Al(100)", "what_changes": "the coverage", "about": "These values are gathered from the members' own records, and the series may have further members that aren't given here. A pair of members is compared in the methods that have both. The methods disagree on it if two put it in opposite orders, each by more than any stated margin, and it's otherwise too close to tell if one is within that margin. Signs are counted likewise. A percentage is null where the mean size is within the margin. Agreement between methods doesn't show that they're right.", "quantities": [{"quantity": "the mean energy of 1/2 O₂(g) → O(surface), in eV", "methods_and_checks": ["r²SCAN+rVV10, on the lowest structures that a search on learned potentials and DFT's relaxations found. A mean or a change counts from the starting surface. RPBE and rev-vdW-DF2 are single points on the r²SCAN+rVV10 structures and lattice, and of those only rev-vdW-DF2 has dispersion. The cell keeps the untreated lattice, so a modified layer can be strained. Energies have no zero-point, thermal or spin–orbit terms, and none is a barrier. Against measurements, r²SCAN+rVV10 overbound atoms on metals by a mean 12% of their bonds (28% for halogens), where RPBE erred by 5%, and its shifts of levels were off by 38%. Both missed our marks."], "members": [{"member": "0.8 per nm², or 1/16 for each (1×1) cell of the unreconstructed face", "note": "Back bonds broken in the cell: 8. Added atoms that lie beneath a neighbour: 0. Atoms other than H, N, O, S and halogens that lie over 1.2 Å from the starting places that they best match: 4 Al (up to 1.6 Å). New bonds among the surface's own atoms: 4 Al–Al.", "r²SCAN+rVV10": -4.08, "RPBE": -3.69, "rev-vdW-DF2": -4.2}, {"member": "3.1 per nm², or 1/4 for each (1×1) cell of the unreconstructed face", "note": "Back bonds broken in the cell: 8. Added atoms that lie beneath a neighbour: 0. Atoms other than H, N, O, S and halogens that lie over 1.2 Å from the starting places that they best match: 3 Al (up to 1.6 Å). New bonds among the surface's own atoms: 5 Al–Al.", "r²SCAN+rVV10": -4.66, "RPBE": -4.04, "rev-vdW-DF2": -4.59}, {"member": "6.3 per nm², or 1/2 for each (1×1) cell of the unreconstructed face", "note": "Back bonds broken in the cell: 18. Added atoms that lie beneath a neighbour: 0. Atoms other than H, N, O, S and halogens that lie over 1.2 Å from the starting places that they best match: 4 Al (up to 1.5 Å). New bonds among the surface's own atoms: 4 Al–Al.", "r²SCAN+rVV10": -4.81, "RPBE": -4.17, "rev-vdW-DF2": -4.71}, {"member": "9.4 per nm², or 3/4 for each (1×1) cell of the unreconstructed face", "note": "Back bonds broken in the cell: 34. Added atoms that lie beneath a neighbour: 1. Atoms other than H, N, O, S and halogens that lie over 1.2 Å from the starting places that they best match: 8 Al (up to 2.0 Å). With so many moved, another matching of the atoms could give far fewer broken and new bonds. New bonds among the surface's own atoms: 4 Al–Al.", "r²SCAN+rVV10": -4.94, "RPBE": -4.23, "rev-vdW-DF2": -4.81}, {"member": "12.6 per nm², or 1 for each (1×1) cell of the unreconstructed face", "note": "Back bonds broken in the cell: 56. Added atoms that lie beneath a neighbour: 5. Atoms other than H, N, O, S and halogens that lie over 1.2 Å from the starting places that they best match: 16 Al (up to 2.3 Å). With so many moved, another matching of the atoms could give far fewer broken and new bonds. New bonds among the surface's own atoms: 14 Al–Al.", "r²SCAN+rVV10": -5.07, "RPBE": -4.29, "rev-vdW-DF2": -4.91}, {"member": "18.9 per nm², or 3/2 for each (1×1) cell of the unreconstructed face", "note": "Back bonds broken in the cell: 65. Added atoms that lie beneath a neighbour: 9. Atoms other than H, N, O, S and halogens that lie over 1.2 Å from the starting places that they best match: 24 Al (up to 2.3 Å). With so many moved, another matching of the atoms could give far fewer broken and new bonds. New bonds among the surface's own atoms: 14 Al–Al.", "r²SCAN+rVV10": -5.16, "RPBE": -4.34, "rev-vdW-DF2": -4.97}, {"member": "25.1 per nm², or 2 for each (1×1) cell of the unreconstructed face", "note": "Back bonds broken in the cell: 68. Added atoms that lie beneath a neighbour: 16. Atoms other than H, N, O, S and halogens that lie over 1.2 Å from the starting places that they best match: 24 Al (up to 2.3 Å). With so many moved, another matching of the atoms could give far fewer broken and new bonds. New bonds among the surface's own atoms: 8 Al–Al.", "r²SCAN+rVV10": -5.24, "RPBE": -4.38, "rev-vdW-DF2": -5.02}], "agreement": {"margin": 0.03, "all methods": {"on_each_member's_sign": {"agree": 7, "disagree": 0}, "on_each_pair's_order": {"agree": 21, "disagree": 0}}, "RPBE against r²SCAN+rVV10": {"on_each_member's_sign": {"agree": 7, "disagree": 0}, "on_each_pair's_order": {"agree": 21, "disagree": 0}, "mean_difference": 0.689, "mean_absolute_difference_as_percent_of_the_mean_size": 14.2, "mean_absolute_difference_in_changes_between_members_as_percent_of_their_mean_size": 41.1}, "rev-vdW-DF2 against r²SCAN+rVV10": {"on_each_member's_sign": {"agree": 7, "disagree": 0}, "on_each_pair's_order": {"agree": 21, "disagree": 0}, "mean_difference": 0.107, "mean_absolute_difference_as_percent_of_the_mean_size": 2.9, "mean_absolute_difference_in_changes_between_members_as_percent_of_their_mean_size": 27.8}}}, {"quantity": "the change of the work function, in eV", "methods_and_checks": ["r²SCAN+rVV10, on the lowest structures that a search on learned potentials and DFT's relaxations found. A mean or a change counts from the starting surface. RPBE and rev-vdW-DF2 are single points on the r²SCAN+rVV10 structures and lattice, and of those only rev-vdW-DF2 has dispersion. The cell keeps the untreated lattice, so a modified layer can be strained. Energies have no zero-point, thermal or spin–orbit terms, and none is a barrier. Against measurements, r²SCAN+rVV10 overbound atoms on metals by a mean 12% of their bonds (28% for halogens), where RPBE erred by 5%, and its shifts of levels were off by 38%. Both missed our marks. A rebuilt layer's shift of levels depends on the structure that its search ended in, which all the methods share. In 76 such layers a second search moved it by a mean 22% (0.24 eV) in r²SCAN+rVV10, and by up to 2 eV, with a change of sign. It moved 78 plain overlayers' shifts by a mean 4%, and seven of those by 0.05 to 0.5 eV."], "members": [{"member": "0.8 per nm², or 1/16 for each (1×1) cell of the unreconstructed face", "r²SCAN+rVV10": -0.14, "RPBE": -0.12, "rev-vdW-DF2": -0.11}, {"member": "3.1 per nm², or 1/4 for each (1×1) cell of the unreconstructed face", "r²SCAN+rVV10": -0.17, "RPBE": -0.16, "rev-vdW-DF2": -0.12}, {"member": "6.3 per nm², or 1/2 for each (1×1) cell of the unreconstructed face", "r²SCAN+rVV10": -0.46, "RPBE": -0.43, "rev-vdW-DF2": -0.34}, {"member": "9.4 per nm², or 3/4 for each (1×1) cell of the unreconstructed face", "r²SCAN+rVV10": -0.6, "RPBE": -0.57, "rev-vdW-DF2": -0.45}, {"member": "12.6 per nm², or 1 for each (1×1) cell of the unreconstructed face", "r²SCAN+rVV10": -0.53, "RPBE": -0.51, "rev-vdW-DF2": -0.4}, {"member": "18.9 per nm², or 3/2 for each (1×1) cell of the unreconstructed face", "r²SCAN+rVV10": -0.88, "RPBE": -0.85, "rev-vdW-DF2": -0.69}, {"member": "25.1 per nm², or 2 for each (1×1) cell of the unreconstructed face", "r²SCAN+rVV10": -1.09, "RPBE": -1.01, "rev-vdW-DF2": -0.83}], "agreement": {"margin": 0.03, "all methods": {"on_each_member's_sign": {"agree": 7, "disagree": 0}, "on_each_pair's_order": {"agree": 20, "disagree": 0, "too_close_to_tell": 1}}, "RPBE against r²SCAN+rVV10": {"on_each_member's_sign": {"agree": 7, "disagree": 0}, "on_each_pair's_order": {"agree": 20, "disagree": 0, "too_close_to_tell": 1}, "mean_difference": 0.0314, "mean_absolute_difference_as_percent_of_the_mean_size": 5.7, "mean_absolute_difference_in_changes_between_members_as_percent_of_their_mean_size": 5.4}, "rev-vdW-DF2 against r²SCAN+rVV10": {"on_each_member's_sign": {"agree": 7, "disagree": 0}, "on_each_pair's_order": {"agree": 20, "disagree": 0, "too_close_to_tell": 1}, "mean_difference": 0.133, "mean_absolute_difference_as_percent_of_the_mean_size": 24.0, "mean_absolute_difference_in_changes_between_members_as_percent_of_their_mean_size": 22.7}}}, {"quantity": "the energy to take off Al(g), in eV", "methods_and_checks": ["r²SCAN+rVV10. Each value is one local removal from the lowest structure that a search found, with ligands from within 5 Å. What stays behind was only relaxed, so a value is an upper bound, and can jump by several eV between members with the atom that was within reach and how well its hole heals. All the methods share those structures, so their agreement doesn't make such a jump a trend in etching. None has been checked against a measurement. RPBE and rev-vdW-DF2 are single points on the r²SCAN+rVV10 structures and lattice, and of those only rev-vdW-DF2 has dispersion. The cell keeps the untreated lattice, so a modified layer can be strained. Energies have no zero-point, thermal or spin–orbit terms, and none is a barrier."], "members": [{"member": "0.8 per nm², or 1/16 for each (1×1) cell of the unreconstructed face", "note": "Bonds cut: 6 Al–Al and 1 Al–O.", "r²SCAN+rVV10": 4.23, "RPBE": 3.55, "rev-vdW-DF2": 3.79}, {"member": "3.1 per nm², or 1/4 for each (1×1) cell of the unreconstructed face", "note": "Bonds cut: 5 Al–Al and 1 Al–O.", "r²SCAN+rVV10": 4.21, "RPBE": 3.58, "rev-vdW-DF2": 3.86}, {"member": "6.3 per nm², or 1/2 for each (1×1) cell of the unreconstructed face", "note": "Bonds cut: 7 Al–Al and 1 Al–O.", "r²SCAN+rVV10": 4.24, "RPBE": 3.64, "rev-vdW-DF2": 3.82}, {"member": "9.4 per nm², or 3/4 for each (1×1) cell of the unreconstructed face", "note": "Bonds cut: 5 Al–Al and 2 Al–O.", "r²SCAN+rVV10": 4.92, "RPBE": 4.15, "rev-vdW-DF2": 4.59}, {"member": "12.6 per nm², or 1 for each (1×1) cell of the unreconstructed face", "note": "Bonds cut: 2 Al–Al and 3 Al–O.", "r²SCAN+rVV10": 6.07, "RPBE": 5.1, "rev-vdW-DF2": 5.58}, {"member": "18.9 per nm², or 3/2 for each (1×1) cell of the unreconstructed face", "note": "Bonds cut: 4 Al–Al and 1 Al–O.", "r²SCAN+rVV10": 4.46, "RPBE": 3.55, "rev-vdW-DF2": 3.95}, {"member": "25.1 per nm², or 2 for each (1×1) cell of the unreconstructed face", "note": "Bonds cut: 2 Al–Al and 4 Al–O.", "r²SCAN+rVV10": 4.79, "RPBE": 3.93, "rev-vdW-DF2": 4.31}], "agreement": {"margin": 0.03, "all methods": {"on_each_member's_sign": {"agree": 7, "disagree": 0}, "on_each_pair's_order": {"agree": 15, "disagree": 2, "too_close_to_tell": 4}}, "RPBE against r²SCAN+rVV10": {"on_each_member's_sign": {"agree": 7, "disagree": 0}, "on_each_pair's_order": {"agree": 15, "disagree": 1, "too_close_to_tell": 5}, "mean_difference": -0.774, "mean_absolute_difference_as_percent_of_the_mean_size": 16.5, "mean_absolute_difference_in_changes_between_members_as_percent_of_their_mean_size": 24.6}, "rev-vdW-DF2 against r²SCAN+rVV10": {"on_each_member's_sign": {"agree": 7, "disagree": 0}, "on_each_pair's_order": {"agree": 18, "disagree": 0, "too_close_to_tell": 3}, "mean_difference": -0.431, "mean_absolute_difference_as_percent_of_the_mean_size": 9.2, "mean_absolute_difference_in_changes_between_members_as_percent_of_their_mean_size": 11.7}}}, {"quantity": "the energy to take off AlO(g), in eV", "methods_and_checks": ["r²SCAN+rVV10. Each value is one local removal from the lowest structure that a search found, with ligands from within 5 Å. What stays behind was only relaxed, so a value is an upper bound, and can jump by several eV between members with the atom that was within reach and how well its hole heals. All the methods share those structures, so their agreement doesn't make such a jump a trend in etching. None has been checked against a measurement. RPBE and rev-vdW-DF2 are single points on the r²SCAN+rVV10 structures and lattice, and of those only rev-vdW-DF2 has dispersion. The cell keeps the untreated lattice, so a modified layer can be strained. Energies have no zero-point, thermal or spin–orbit terms, and none is a barrier."], "members": [{"member": "0.8 per nm², or 1/16 for each (1×1) cell of the unreconstructed face", "note": "Bonds cut: 7 Al–Al and 3 Al–O. It had none of its 1 ligand, and took 1 from other atoms.", "r²SCAN+rVV10": 5.93, "RPBE": 4.89, "rev-vdW-DF2": 5.41}, {"member": "3.1 per nm², or 1/4 for each (1×1) cell of the unreconstructed face", "note": "Bonds cut: 7 Al–Al and 3 Al–O. It had none of its 1 ligand, and took 1 from other atoms.", "r²SCAN+rVV10": 6.42, "RPBE": 5.3, "rev-vdW-DF2": 5.87}, {"member": "6.3 per nm², or 1/2 for each (1×1) cell of the unreconstructed face", "note": "Bonds cut: 4 Al–O and 2 Al–Al. It had 1 of its 1 ligand already.", "r²SCAN+rVV10": 6.71, "RPBE": 5.55, "rev-vdW-DF2": 6.19}, {"member": "9.4 per nm², or 3/4 for each (1×1) cell of the unreconstructed face", "note": "Bonds cut: 9 Al–Al and 3 Al–O. It had none of its 1 ligand, and took 1 from other atoms.", "r²SCAN+rVV10": 7.11, "RPBE": 5.57, "rev-vdW-DF2": 6.35}, {"member": "12.6 per nm², or 1 for each (1×1) cell of the unreconstructed face", "note": "Bonds cut: 5 Al–Al and 3 Al–O. It had none of its 1 ligand, and took 1 from other atoms.", "r²SCAN+rVV10": 6.93, "RPBE": 5.36, "rev-vdW-DF2": 6.22}, {"member": "18.9 per nm², or 3/2 for each (1×1) cell of the unreconstructed face", "note": "Bonds cut: 4 Al–Al and 3 Al–O. It had 1 of its 1 ligand already.", "r²SCAN+rVV10": 6.81, "RPBE": 5.4, "rev-vdW-DF2": 6.02}, {"member": "25.1 per nm², or 2 for each (1×1) cell of the unreconstructed face", "note": "Bonds cut: 2 Al–Al and 5 Al–O. It had 1 of its 1 ligand already.", "r²SCAN+rVV10": 8.25, "RPBE": 6.58, "rev-vdW-DF2": 7.48}], "agreement": {"margin": 0.03, "all methods": {"on_each_member's_sign": {"agree": 7, "disagree": 0}, "on_each_pair's_order": {"agree": 17, "disagree": 3, "too_close_to_tell": 1}}, "RPBE against r²SCAN+rVV10": {"on_each_member's_sign": {"agree": 7, "disagree": 0}, "on_each_pair's_order": {"agree": 17, "disagree": 3, "too_close_to_tell": 1}, "mean_difference": -1.36, "mean_absolute_difference_as_percent_of_the_mean_size": 19.7, "mean_absolute_difference_in_changes_between_members_as_percent_of_their_mean_size": 37.0}, "rev-vdW-DF2 against r²SCAN+rVV10": {"on_each_member's_sign": {"agree": 7, "disagree": 0}, "on_each_pair's_order": {"agree": 19, "disagree": 1, "too_close_to_tell": 1}, "mean_difference": -0.66, "mean_absolute_difference_as_percent_of_the_mean_size": 9.6, "mean_absolute_difference_in_changes_between_members_as_percent_of_their_mean_size": 17.8}}}]}